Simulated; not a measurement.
{"formula": "ZrW2O8", "space_group": "P2_13", "property": "lattice thermal conductivity", "of": {"temperature_K": 600}, "method": {"name": "the phonons' Boltzmann equation with three-phonon, four-phonon and isotope scattering, and wave-like tunnelling between branches, on forces from r²SCAN", "program": "The DFT code, phono3py 4.13 and FourPhonon 1.3, with our own scripts for the force constants", "known_error": "In our tests near 300 K, some in PBEsol, crystals that were too anharmonic for this method or had imaginary modes came out at 0.3 to 4 times the measured value."}, "notes": ["Wavevectors q are in the reciprocal axes of the conventional cell.", "The values leave out spin–orbit coupling.", "The remaining notes are on the crystal's structure and ground state.", "In a wide-gap oxide of Ti, V, Nb, Ta, Mo or W, the gap in r²SCAN is typically 0 to 15% below the measured edge of absorption, by our tests."], "caution": "Some of these results are doubtful; see the notes after them.", "structure": {"cell": {"a": 9.21}, "sites": [["Zr", "4a", 0.2516, 0.2516, 0.2516], ["W", "4a", 0.5914, 0.5914, 0.5914], ["W", "4a", 0.8497, 0.8497, 0.8497], ["O", "4a", 0.484, 0.484, 0.484], ["O", "4a", 0.7409, 0.7409, 0.7409], ["O", "12b", 0.036, 0.8064, 0.8166], ["O", "12b", 0.0442, 0.3036, 0.188]], "relaxed_in": "r²SCAN", "starting_structure": "a measured one from the Crystallography Open Database"}, "values": {"conductivity_W_per_m_K": null}, "ground_state": {"method": "r²SCAN", "program": "dft", "energy_above_hull_meV_per_atom": 47, "magnetic_order": "none"}, "notes_on_the_results": {"notes": ["The conductivity isn't settled, since at 600 K the calculated widths of its phonons are on average 27.4% of their frequencies, counting none as over 100%, and we trust this perturbation theory only up to 8%. Without four-phonon scattering, whose calculated rates are unsure once they are so high, the mean width would be 8.6%. The fitted force constants give no imaginary phonon.", "The solution itself came to 0.87 W/(m K), as a mean over directions. That and the figures below may be far off, and count as no values. In our tests, crystals that were too anharmonic mostly came out at 0.4 to 0.9 times their measured conductivities, but CuI at 4 times. The force constants were fitted to the forces in 32 randomly displaced supercells, with Born charges found by perturbation theory with r²SCAN.", "The heat capacity is 2.11 MJ/(m³ K). In displacements as large as classical thermal motion's, the cubic forces are 21% of the harmonic ones. The strongest bonds set that figure, which says little of a loosely held atom. Over all the modes, most of which carry little heat, the phonons' widths are on average 27.4% of their frequencies, and would be 8.6% without four-phonon scattering. Four-phonon collisions make 57% of the scattering of those that carry the heat.", "Half of the heat is carried by phonons below 81 cm⁻¹, and nine tenths below 369, in a spectrum that reaches 1035 and whose widest gap runs from 401 to 735. Half is carried by free paths of over 0.18 nm, in modes that hold 5.9% of the heat capacity. Half is carried by phonons that are faster than 1.1 km/s, and half by those that live longer than 0.19 ps. These medians follow whichever modes still carry the heat, so more scattering can raise them.", "By frequency, in steps of 100 cm⁻¹ from zero, the shares of the heat are 54, 18, 10, 13, 0, 0, 0 and 1%, with 4% above 800. By branch, counted from the lowest at each wavevector, the first 6 carry 17, 10, 3, 3, 3 and 3%, and the other 126 together 61%.", "These are the 8 modes with the largest shares of the heat on this mesh of 125 wavevectors, each with its number of equivalent wavevectors, its frequency, speed and lifetime, and their joint share: branch 1 at q = (1/5, 0, 0), ×6, 14 cm⁻¹, 1.8 km/s, 3.6 ps, 12.5%; branch 2 at q = (1/5, 0, 0), ×6, 17 cm⁻¹, 2.0 km/s, 1.9 ps, 7.9%; branch 1 at q = (1/5, 1/5, 0), ×12, 21 cm⁻¹, 1.6 km/s, 0.40 ps, 1.9%; branch 1 at q = (2/5, 0, 0), ×6, 25 cm⁻¹, 1.3 km/s, 1.4 ps, 1.6%; branch 3 at q = (1/5, 0, 0), ×6, 34 cm⁻¹, 1.5 km/s, 0.52 ps, 1.2%; branch 5 at q = (2/5, 2/5, 0), ×12, 43 cm⁻¹, 1.1 km/s, 0.65 ps, 0.9%; branch 4 at q = (2/5, 2/5, 0), ×12, 35 cm⁻¹, 1.2 km/s, 0.38 ps, 0.7%; branch 12 at q = (2/5, 2/5, 2/5), ×8, 61 cm⁻¹, 1.8 km/s, 0.27 ps, 0.7%. The modes nearest Γ also stand for the longer waves that the mesh misses, so their shares, and those of the lowest frequencies, depend on the mesh. The four-phonon rates are sampled at random, so the lifetime and share of a mode that is scattered mostly that way can be far off.", "It would be 11% higher without four-phonon scattering, the same with one isotope of each element, and the same by relaxation times, which treat every collision as resisting the flow. Tunnelling between modes gives 95% of it, or 0.83 W/(m K), which is left out of the shares of the heat above. Tunnelling isn't calculated again for any figure in grains, with one isotope or without four-phonon scattering. In grains of 100 nm, whose walls scatter every phonon, it is 0.87 W/(m K), or 100% as much.", "At 600 K its phonons are strongly damped. Heat then also shifts their frequencies, which is left out, and can change the value by a third or more. The widths and the four-phonon share may be too high, and the conductivity too low, since the crystal has stiff bonds, with phonons up to 1035 cm⁻¹, and where such bonds swing, as in a molecular ion, this method can overstate four-phonon scattering.", "A separate calculation of its harmonic spectrum, by frozen waves, found no imaginary mode at its own wavevectors.", "The remaining notes are on the crystal's structure and ground state.", "Another structure of this formula, one built by analogy with a form of ZrMo₂O₈, in space group C2/m, lies 5 meV per atom below the crystal."]}, "run_times": {"this_property": ["Drawing of randomly displaced supercells: 3 s on 4 vCPUs (Intel Xeon).", "r²SCAN single point, 36 runs: from 11 s (132 atoms, 2 k-points) to 76 s (220 atoms, 4 k-points) on 16 vCPUs, summing to 16 min.", "r²SCAN DFPT permittivity and Born charges with their ground state (44 atoms, 3×3×3 k-mesh, 3×3×3 k-mesh for the density and further k-points of its own for the field's response): 39 s on 16 vCPUs (AMD EPYC).", "phono3py and FourPhonon, phonon Boltzmann transport with three-phonon scattering and randomly sampled four-phonon processes, after a fit of force constants to given forces (44 atoms, 125 three-phonon q-points): 3.9 min on 16 vCPUs (AMD EPYC).", "Together these used 5.6 vCPU-hours."]}}